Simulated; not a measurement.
{"formula": "RhPtZn6", "space_group": "Pmm2", "property": "plasma frequency and Fermi velocity", "method": {"name": "r²SCAN", "program": "The DFT code and BoltzTraP2 26.3.1", "known_error": "In our tests on 28 metals, its plasma frequencies missed the measured ones by 13% in the median and were mostly too high, most of all in the magnets Fe and FeSn, at 1.7 and 2.6 times the measured."}, "notes": ["BoltzTraP2 interpolated the bands from 300 irreducible k-points. The sums over the Fermi surface are at 300 K, without spin–orbit coupling. The plasma frequency is Drude's, unscreened. All electrons are taken to have one mean free path λ, which isn't calculated. Correlations that make electrons heavier are left out."], "values": {"plasma_frequency_eV": 5.84, "rms_fermi_velocity_1e5_m_per_s": 7.77, "resistivity_times_mean_free_path_1e-16_ohm_m2": 11.9, "lowest_plasma_frequency_eV": 4.17, "highest_plasma_frequency_eV": 7.36, "resistivity_times_mean_free_path_along_best_axis_1e-16_ohm_m2": 7.69, "resistivity_times_mean_free_path_along_worst_axis_1e-16_ohm_m2": 21.7}, "structure": {"cell": {"a": 4.31, "b": 5.291, "c": 4.827}, "sites": [["Rh", "1a", 0, 0, 0], ["Pt", "1d", 0.5, 0.5, 0.3359], ["Zn", "1b", 0, 0.5, 0.0219], ["Zn", "1c", 0.5, 0, 0.3044], ["Zn", "2g", 0, 0.2419, 0.5101], ["Zn", "2h", 0.5, 0.2513, 0.8292]], "relaxed_in": "r²SCAN", "starting_structure": "a calculated one from the Open Quantum Materials Database"}, "ground_state": {"method": "r²SCAN", "program": "dft", "energy_above_hull_meV_per_atom": 24, "magnetic_order": "none"}, "notes_on_the_results": {"notes": ["The plasma frequency is 7.36 eV along a, 5.53 along c and 4.17 along b, with a root mean square of 5.84. On their own k-mesh, these sums have 0.30 states per eV and atom at the Fermi level.", "The resistivity times λ is 7.69 × 10⁻¹⁶ Ω m² along a, 13.0 along c and 21.7 along b, with a harmonic mean of 11.9."]}, "run_times": {"this_property": ["r²SCAN single point with band energies (8 atoms, 420 k-points, bands at 128 k-points): 28 s on 4 vCPUs (AMD EPYC).", "r²SCAN single point with band energies, 2 runs (8 atoms, 420 k-points): 13 s (bands at 300 k-points) and 16 s (bands at 320 k-points) on 16 vCPUs (AMD EPYC).", "BoltzTraP2, band interpolation and Boltzmann transport, 2 runs (8 atoms, 4 bands): 10 s (128 irreducible k-points) and 12 s (300 irreducible k-points) on 4 vCPUs (Intel Xeon).", "Together these used 11 vCPU-minutes."]}}